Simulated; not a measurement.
{"formula": "LaIrO3", "space_group": "Pnma", "property": "phonon spectrum", "method": {"name": "harmonic phonons by finite displacements in r²SCAN", "program": "The DFT code for the forces and phonopy 4.13 for the interpolation, with our own scripts for the force constants and sums", "known_error": "In our tests of r²SCAN on insulators without moments, the highest optical frequency at Γ, without any longitudinal shift, was typically 1.3% from the measured one (91 crystals) and the entropy at 298 K 1.2% (62), with nine in ten within about 6 and 4%, but one soft polar mode was 30% too low."}, "notes": ["The force constants are from frozen waves at 8 distinct wavevectors, on a superlattice that is at least 10 Å across.", "The LO–TO splitting is from Born charges and ε∞ found by perturbation theory with r²SCAN.", "The sums over the modes are given whether or not the crystal survives to each temperature, and leave out anharmonicity and thermal expansion.", "An instability between the calculated wavevectors could be missed, as could a weak one to a uniform strain.", "The Debye temperature is that of a Debye spectrum with the same mean frequency, and can lie far from the usual one, which rests on the sound waves.", "The dispersion's lines are in the reciprocal axes of the conventional cell, and run from Γ up to the wave that doubles the primitive cell. A point with * is interpolated, which is least sure for the lowest branches, and can make a real mode imaginary. At ζ = 0 the longitudinal modes have their shift for that direction.", "Wavevectors q are in the reciprocal axes of the conventional cell.", "The values leave out spin–orbit coupling.", "The remaining notes are on the crystal's structure and ground state.", "In our tests on compounds of Rh, Ir, Pd, Pt or Au with oxygen or a halogen, the gap in r²SCAN was typically 30 to 50% narrower than HSE06's, which may itself be too wide."], "values": {"has_imaginary_modes": false, "highest_frequency_cm-1": 627, "optical_frequencies_at_gamma_cm-1": [68, 88, 94, 104, 108, 108, 115, 118, 120, 127, 130, 134, 144, 153, 162, 167, 185, 191, 195, 201, 215, 228, 232, 233, 236, 248, 252, 254, 271, 295, 328, 337, 354, 385, 396, 410, 418, 425, 459, 463, 469, 473, 475, 486, 491, 496, 515, 528, 544, 547, 548, 574, 576, 577, 578, 624, 627], "frequencies_at_zone_boundary_cm-1": {"q = (0, 1/2, 0)": [40, 40, 51, 51, 107, 107, 109, 109, 114, 114, 117, 117, 128, 128, 141, 141, 163, 163, 167, 167, 194, 194, 204, 204, 226, 226, 229, 229, 268, 268, 279, 279, 315, 315, 344, 344, 391, 391, 425, 425, 445, 445, 452, 452, 471, 471, 484, 484, 512, 512, 535, 535, 575, 575, 576, 576, 597, 597, 618, 618], "q = (0, 0, 1/2)": [57, 57, 79, 79, 94, 94, 107, 107, 118, 118, 126, 126, 137, 137, 143, 143, 154, 154, 165, 165, 176, 176, 195, 195, 226, 226, 246, 246, 255, 255, 268, 268, 307, 307, 350, 350, 399, 399, 420, 420, 439, 439, 458, 458, 485, 485, 507, 507, 534, 534, 545, 545, 548, 548, 565, 565, 574, 574, 625, 625], "q = (1/2, 0, 1/2)": [65, 65, 74, 74, 90, 90, 93, 93, 109, 109, 112, 112, 117, 117, 121, 121, 159, 159, 165, 165, 191, 191, 196, 196, 208, 208, 212, 212, 273, 273, 304, 304, 307, 307, 351, 351, 396, 396, 410, 410, 464, 464, 466, 466, 467, 467, 510, 510, 510, 510, 528, 528, 546, 546, 576, 576, 585, 585, 625, 625], "q = (1/2, 1/2, 1/2)": [66, 66, 66, 66, 92, 92, 92, 92, 112, 112, 112, 112, 126, 126, 126, 126, 176, 176, 176, 176, 187, 187, 187, 187, 202, 202, 202, 202, 292, 292, 292, 292, 323, 323, 323, 323, 408, 408, 408, 408, 451, 451, 451, 451, 490, 490, 490, 490, 520, 520, 520, 520, 579, 579, 579, 579, 600, 600, 600, 600], "q = (1/2, 0, 0)": [67, 67, 77, 77, 100, 100, 106, 106, 117, 117, 120, 120, 126, 126, 146, 146, 147, 147, 165, 165, 179, 179, 192, 192, 220, 220, 235, 235, 259, 259, 273, 273, 321, 321, 349, 349, 410, 410, 420, 420, 449, 449, 454, 454, 471, 471, 494, 494, 533, 533, 542, 542, 544, 544, 563, 563, 586, 586, 625, 625], "q = (1/2, 1/2, 0)": [77, 77, 77, 77, 93, 93, 93, 93, 127, 127, 127, 127, 154, 154, 154, 154, 162, 162, 162, 162, 166, 166, 166, 166, 224, 224, 224, 224, 276, 276, 276, 276, 329, 329, 329, 329, 424, 424, 424, 424, 444, 444, 444, 444, 476, 476, 476, 476, 538, 538, 538, 538, 569, 569, 569, 569, 603, 603, 603, 603], "q = (0, 1/2, 1/2)": [85, 85, 86, 86, 91, 91, 109, 109, 111, 111, 116, 116, 147, 147, 156, 156, 162, 162, 164, 164, 170, 170, 177, 177, 232, 232, 232, 232, 266, 266, 275, 275, 308, 308, 342, 342, 415, 415, 416, 416, 441, 441, 445, 445, 489, 489, 490, 490, 538, 538, 544, 544, 564, 564, 566, 566, 600, 600, 602, 602]}, "dispersion_cm-1": {"(ζ, 0, 0)": {"ζ = 0": [0, 0, 0, 68, 88, 94, 104, 108, 111, 115, 117, 120, 127, 134, 144, 146, 153, 162, 169, 185, 191, 195, 203, 215, 228, 232, 233, 236, 248, 252, 254, 271, 295, 337, 349, 354, 385, 396, 410, 418, 425, 459, 463, 473, 475, 477, 491, 496, 496, 515, 528, 544, 549, 573, 576, 577, 578, 607, 624, 627], "ζ = 1/4*": [32, 45, 68, 76, 86, 101, 108, 109, 112, 117, 121, 121, 128, 131, 137, 139, 145, 156, 175, 177, 185, 191, 194, 204, 221, 227, 231, 240, 251, 255, 268, 269, 309, 333, 341, 353, 393, 413, 415, 423, 430, 447, 462, 470, 474, 482, 485, 495, 510, 522, 530, 543, 548, 566, 569, 571, 577, 602, 625, 626], "ζ = 1/2": [67, 67, 77, 77, 100, 100, 106, 106, 117, 117, 120, 120, 126, 126, 146, 146, 147, 147, 165, 165, 179, 179, 192, 192, 220, 220, 235, 235, 259, 259, 273, 273, 321, 321, 349, 349, 410, 410, 420, 420, 449, 449, 454, 454, 471, 471, 494, 494, 533, 533, 542, 542, 544, 544, 563, 563, 586, 586, 625, 625]}, "(0, ζ, 0)": {"ζ = 0": [0, 0, 0, 68, 88, 94, 104, 108, 108, 115, 117, 127, 130, 134, 144, 147, 153, 162, 167, 188, 191, 195, 201, 215, 228, 232, 233, 236, 252, 254, 271, 278, 295, 328, 337, 354, 385, 396, 410, 418, 425, 460, 463, 469, 473, 475, 486, 491, 496, 516, 528, 544, 547, 573, 576, 577, 578, 622, 624, 627], "ζ = 1/4*": [18, 26, 61, 61, 75, 96, 108, 111, 112, 116, 123, 128, 132, 134, 135, 143, 155, 156, 167, 186, 191, 198, 199, 211, 228, 228, 230, 231, 260, 263, 267, 292, 296, 325, 338, 351, 388, 394, 414, 425, 426, 455, 464, 465, 466, 478, 479, 488, 501, 522, 523, 545, 561, 574, 576, 577, 577, 618, 620, 623], "ζ = 1/2": [40, 40, 51, 51, 107, 107, 109, 109, 114, 114, 117, 117, 128, 128, 141, 141, 163, 163, 167, 167, 194, 194, 204, 204, 226, 226, 229, 229, 268, 268, 279, 279, 315, 315, 344, 344, 391, 391, 425, 425, 445, 445, 452, 452, 471, 471, 484, 484, 512, 512, 535, 535, 575, 575, 576, 576, 597, 597, 618, 618]}, "(0, 0, ζ)": {"ζ = 0": [0, 0, 0, 68, 88, 94, 104, 108, 108, 117, 120, 123, 130, 134, 144, 148, 153, 162, 167, 185, 195, 197, 201, 215, 228, 232, 233, 236, 248, 254, 264, 271, 295, 328, 337, 361, 385, 396, 410, 418, 425, 459, 463, 469, 473, 475, 486, 496, 506, 515, 544, 547, 549, 573, 576, 577, 578, 588, 624, 627], "ζ = 1/4*": [25, 48, 73, 81, 84, 92, 97, 114, 115, 115, 119, 121, 127, 131, 139, 145, 157, 158, 173, 177, 183, 193, 196, 203, 228, 229, 235, 246, 253, 254, 265, 282, 286, 320, 343, 356, 387, 397, 413, 428, 434, 452, 455, 458, 483, 487, 499, 501, 517, 519, 540, 543, 547, 569, 571, 573, 575, 583, 625, 626], "ζ = 1/2": [57, 57, 79, 79, 94, 94, 107, 107, 118, 118, 126, 126, 137, 137, 143, 143, 154, 154, 165, 165, 176, 176, 195, 195, 226, 226, 246, 246, 255, 255, 268, 268, 307, 307, 350, 350, 399, 399, 420, 420, 439, 439, 458, 458, 485, 485, 507, 507, 534, 534, 545, 545, 548, 548, 565, 565, 574, 574, 625, 625]}}, "density_of_states": {"bin_width_cm-1": 40, "percent_of_modes": [1, 5, 12, 11, 10, 7, 5, 4, 4, 2, 6, 8, 6, 7, 8, 4]}, "mean_frequency_cm-1": 309, "mean_frequency_by_element_cm-1": {"La": 134, "Ir": 168, "O": 415}, "debye_temperature_of_the_mean_frequency_K": 594, "widest_gap_cm-1": 24, "branch_groups": [{"branches": 36, "range_cm-1": [0, 361], "kinetic_energy_percent": {"O": 36, "La": 33, "Ir": 31}}, {"branches": 24, "range_cm-1": [385, 627], "kinetic_energy_percent": {"O": 96}}], "zero_point_energy_meV_per_atom": 57.5, "vibrational_free_energy_meV_per_atom": {"50 K": 57, "100 K": 55, "200 K": 44, "298 K": 24, "600 K": -74, "1000 K": -261}, "vibrational_entropy_J_per_K_mol_atoms": {"50 K": 1.9, "100 K": 6.5, "200 K": 15.5, "298 K": 22.9, "600 K": 38.4, "1000 K": 50.6}, "isochoric_heat_capacity_J_per_K_mol_atoms": {"50 K": 4.1, "100 K": 9.5, "200 K": 16.6, "298 K": 20.1, "600 K": 23.5, "1000 K": 24.4}, "isochoric_specific_heat_at_298_K_J_per_g_K": 0.266, "mean_on_site_force_constant_N_per_m": {"La": 184, "Ir": 448, "O": 181}, "rms_displacement_along_one_axis_at_298_K_Å": {"La": 0.075, "Ir": 0.058, "O": 0.084}, "rms_displacement_along_one_axis_at_0_K_Å": {"La": 0.033, "Ir": 0.026, "O": 0.056}, "rms_displacement_by_axis_at_298_K_Å": {"La": {"a": 0.073, "b": 0.074, "c": 0.077}, "Ir": {"a": 0.057, "b": 0.057, "c": 0.061}, "O": {"a": 0.086, "b": 0.085, "c": 0.083}}}, "structure": {"cell": {"a": 5.897, "b": 7.928, "c": 5.446}, "sites": [["La", "4c", 0.0715, 0.25, 0.4775], ["Ir", "4a", 0, 0, 0], ["O", "4c", 0.4703, 0.25, 0.6044], ["O", "8d", 0.1978, 0.5509, 0.6866]], "relaxed_in": "r²SCAN", "starting_structure": "a calculated one from the Alexandria database"}, "ground_state": {"method": "r²SCAN", "program": "dft", "energy_above_hull_meV_per_atom": 75, "magnetic_order": "none"}, "notes_on_the_results": {"notes": ["The optical frequencies at Γ are without the shift of the longitudinal modes, which takes none above the highest.", "The zone's boundary is listed only where a wave doubles the cell. The softest mode there has 51% of its kinetic energy on Ir, 36% on La and 13% on O, and moves the atoms mostly along c."]}, "run_times": {"this_property": ["r²SCAN single point (20 atoms, 128 k-points): 35 s on 4 vCPUs (AMD EPYC).", "r²SCAN single point, 80 runs: from 18 s (20 atoms, 128 k-points) to 75 s (40 atoms, 64 k-points) on 16 vCPUs (AMD EPYC), summing to 59 min.", "r²SCAN DFPT permittivity and Born charges with their ground state (20 atoms, 96 k-points, further k-points of its own for the field's response): 3.7 min on 4 vCPUs (Intel Xeon Platinum 8488C).", "phonopy, phonon spectrum and thermal properties from given force constants (20 atoms): 4 s on 4 vCPUs (AMD EPYC).", "phonopy, phonon density of states from given force constants (20 atoms): 3 s on 4 vCPUs (AMD EPYC).", "phonopy, phonon dispersion from given force constants (20 atoms): 2 s on 4 vCPUs (AMD EPYC).", "Together these used 16 vCPU-hours."]}}